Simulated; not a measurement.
{"film": "Mo", "face": "Mo(110)", "precursor": "MoH2(EtCp)2", "co_reactants": ["H2"], "abbreviations": {"EtCpH": "1-ethylcyclopentadiene, C7H10", "EtCp": "ethylcyclopentadienyl, C7H9"}, "about": "A calculated cycle of thermal atomic layer deposition (ALD), in growth on one face of the film itself, so it says nothing of nucleation on another material. Its values are calculated, and use a measurement only where they say so. The precursor and the process may never have been tried, and volatility wasn't calculated. * marks an adsorbed species, (g) a gas and (s) a solid. Formulas show which atoms are joined, and no multiple bonds.", "caveat": "In rev-vdW-DF2's tests of this slab with Cl, CO and an adatom, a finer k-mesh than the energies' moved an energy of adsorption by up to 0.03 eV (1.5%), a wider cell (where the site was the same) by 0.02 eV (0.8%), and more held layers by 0.02 eV (0.9%), where the percentages are of those energies' mean size. ", "series": ["Thermal ALD on Mo(110) with H2, in which the metal's precursor changes", "Thermal ALD on Mo(110) from MoH2(EtCp)2, in which the co-reactant changes", "Thermal ALD from MoH2(EtCp)2 and H2, in which the film or its face changes"], "conditions": "MoH2(EtCp)2 at 10 Pa for 2 s, then H2 at 100 Pa for 10 s, each followed by 5 s in vacuum.", "method": {"slab": "The slab was cut from the crystal at rev-vdW-DF2's lattice (a = 3.149 Å), and is 6.7 Å thick, with its lowest 50% of atoms held.", "dft": "Plane-wave PAW DFT in our DFT code. Each adsorbed fragment and each step was calculated alone on a slab about 11 to 14 Å wide. Learned potentials proposed poses and paths, and rev-vdW-DF2 gave the structures and the adsorbates' harmonic vibrations. r²SCAN+rVV10, optB88-vdW and RPBE are single points on those. optB88-vdW is close kin to rev-vdW-DF2, so their agreement shows little. RPBE has no dispersion, and can leave a molecule unbound on those structures, which acts as a false barrier to its landing, so its kinetics means little for bulky precursors.", "network": "The steps were listed by rule: the loss of each ligand, the scissions of small fragments, chosen transfers of H and of ligands, and the ways to volatile products. A step outside that list may be faster. A metal complex or silane that any of our cycles doses is taken only in the pose in which it lands, even where a step makes it on the face. Some have a form that is lower by 0.2 to about 2 eV, so such a step can be far too slow. A larger ligand breaks down only by the one or two routes that a rough search with the learned potential PET-MAD found easiest, and takes H in one order. That choice matters: for one Ru precursor, adding other cycles' carbon fragments cut the growth 7 to 600 times, and the precursor's own deposition thousands of times.", "rates": "Harmonic transition-state theory, on the adsorbates' own modes less a saddle's lowest, with those under 50 cm⁻¹ raised to that, and ideal gases with their full entropy. There's no tunnelling, and equivalent paths count once. Diffusion and a molecule's landing in its adsorbed state are assumed to have no barrier. An atom joins or leaves a solid, with no barrier, as a bare adatom. On a flat face a lone one usually lies well above the solid, so the last ligand may leave more easily at a real step or island. A metal atom can also do so with one of the face's O, as at a kink, and in a further run with one halogen. Either can give etching, which may or may not be real. Where DFT's layers of a compound film's own elements, or of Al or Zn, gather into islands, atoms also pass straight between those and the solids, which can speed etching as well as growth, though a step's values are a lone adatom's. Other atoms first have to leave theirs.", "simulation": "Our own mean-field rate equations, with 15 sites a nm² and nothing fitted to measurements, ran from the clean face for up to 100 cycles. Residues can go on building up for thousands, so even a growth that isn't marked as still changing may later fall, or stop. By-products never return, one with a metal, Si or B but no C or H leaves no faster than its vapour pressure in that functional allows (where it isn't also a reactant, and the calculated solids and 100 Pa of O2 can make it up; RPBE's is often many powers of ten above the others', and can give false etching), and the face keeps its structure. In a cycle, residues stay on top and block the face, and a solid that their chemical potentials favour is only noted. The precursor was also run by itself, on the steps that all its cycles on this face share, and once more with its metal's carbides, nitrides, oxides and phosphides free to grow and one atomic layer of the film within reach. Any carbon of its own can also become graphite, with no barrier, in a third such run, and in no other. In those three its own O, and its N except on a nitride, are crowded as its other fragments are. No other solid has a surface of its own, so the model can miss the growth of an oxide that ends a real window. The cycles ended sooner only where they repeated exactly, or were very slow to integrate. Any others are marked as still changing if their deposit varied by over 5% plus 0.005 atoms a nm² in the last 30, unless they swing. A swing's mean can depend on the time steps. Bare foreign adatoms that are under 1e-20 a site name no solid, unless the face also holds islands of them, or bare carbon chains.", "crowding": "A fragment's binding weakens as in DFT's layers of it, or of one with the same two or more atoms other than H, and steeply beyond the densest, which a small cell can make too sharp for a large ligand. Any other, and NH3, is raised by the layer's spreading pressure times its van der Waals footprint, and if it's volatile by at most its binding. Any attraction in DFT's layers is left out, unless single atoms gather into islands. A gas with a calculated vapour pressure counts as volatile above 1e-4 Pa, a sharp switch that can itself start or stop the growth. Only this cycle's own layers lend their curves, so another cycle on this face may crowd the same fragment differently. A molecule that may lie on top of the layer takes almost no room, so one that evaporates slowly can pile up past a layer. A metal complex's saddle is raised as its reactants are, and any other by the mean of its two sides. There are no hydrogen bonds between unlike species, so NH3 and H2O are hindered too much. In 5678 of our rev-vdW-DF2 calculations of a fragment or a saddle in a layer of another, made after this rule was chosen, the mean rise was 0.52 eV, and 0.80 eV by this rule, whose mean error was 0.50 eV (77% of the rises' mean size). 40% of those layers were of O, CO, Cl or F, and 75% on pure metals. A full layer can jam, since a step's products need their whole size in it, which can give a false lack of growth. Growth can be very sensitive to those sizes: making one residue 7% smaller cut one cycle's a hundredfold, and giving fragments that differ only in H their own sizes, in place of one, moved some onsets by over 200 K, in several functionals alike. The model also assumes that H crowds only H, that bare metal atoms crowd only each other, that a co-reactant's own O, N, halogen, Si, B, Al or Zn species crowd only each other (but for O beside a halide or oxide precursor), and that all the rest crowd each other. In DFT's layers those groups do crowd each other. The assumption stands in for a real layer's defects and for reactions on top of it, so the groups' amounts can add up to more than a real face holds. One further run has a single group. Where a layer was calculated in two cells, and its lone fragment binds more strongly in the wider one than in the narrower, that gain counts as part of the crowding here, also for the fragments that take its curve, and so isn't in the printed steps."}, "checks_against_measurements": ["This model missed our pass mark against published processes (70% of each outcome right, and temperatures within 50 K, better than guessing their median and 75% in order). So did an earlier version, whose cases guided its changes. It ran at its own doses, on flat faces, and is fitted to no case, but wasn't built blind to any. Growth counted, self-limited or not, at any temperature that the paper tried, unless one foreign solid stayed favoured. The figures are rev-vdW-DF2's. Its new cases are too few for a pass. Of 6 processes that grew the metal, it grew it in 3, but all of those are just old cases with one more dose. In 6 that grew an oxide or a nitride, it grew no metal, but nothing else either. For 7 precursors, its temperatures of decomposition were a mean 219 K from the published ones (42% of the absolute temperature; +162 K with its sign), or 120 K (23%; +40 K) if their carbon can become graphite, against 85 K for guessing their median. Many of the published ones are only upper bounds, and one is disputed. On the old cases, which are no test of the changes, it grew the metal in 19 of the 24 that did (RPBE in 4, and rev-vdW-DF2 in 2 if every adsorbate crowds every other), and wrongly in 3 of the 11 that didn't. It was off by 78 K (16%; +58 K) in 18 lowest reported temperatures of growth, against 47 K for guessing, and by 267 K (50%; +255 K) in 8 of decomposition, or 126 K (24%; +37 K) with graphite, against 86 K. Temperatures outside 50 to 650 °C count as those ends, and without graphite 9 of the 15 precursors didn't decompose below 650 °C. Most of the processes that grew the metal burn the ligands of Ru, Rh or Ir, and none confirms the model's growth from a chloride, or of a silicide or an aluminide.", "Against the tabulated enthalpies of 26 whole reactions of 12 precursors (halides, carbonyls and RuO₄), for each molecule of precursor, the mean absolute error was 1.57 eV (47% of the mean size) in rev-vdW-DF2, 1.59 (47%) in r²SCAN+rVV10, 1.94 (57%) in optB88-vdW and 1.76 (52%) in RPBE. Every one was too far uphill in every method, so the methods' spread doesn't show this error. VASP repeated three of them in all but RPBE, and was a further 0.05 to 0.36 eV uphill (2% to 13% of the error). In rev-vdW-DF2, 93 differences between them of over 0.3 eV (5.1 on average) were 15% off, and 95% had the right sign. So rev-vdW-DF2 missed our pass mark (0.5 eV and 15%). For 3 that burn two precursors' ligands, the mean absolute error was 5.53 eV (8.9% of the mean size) in rev-vdW-DF2, 4.46 (7.1%) in r²SCAN+rVV10, 5.67 (9.1%) in optB88-vdW and 4.88 (7.8%) in RPBE. So rev-vdW-DF2 missed our pass mark (the same).", "Against 15 barriers of small molecules on Ru, Rh, Ir and NiAl, derived from measurements (three are those of functionals that match molecular beams, one of them RPBE), the mean absolute error was 0.41 eV (46% of the mean size) in rev-vdW-DF2, 0.50 (55%) in r²SCAN+rVV10, 0.35 (39%) in optB88-vdW and 0.16 (18%) in RPBE. On average rev-vdW-DF2 put the 7 from the gas 0.56 eV (77%) too low, the 5 splittings on the surface 0.29 eV (31%) too low and the 3 recombinations 0.28 eV (22%) too high. In rev-vdW-DF2, 29 differences between them of over 0.2 eV (0.87 on average) were 58% off, and 86% had the right sign. So rev-vdW-DF2 missed our pass mark (0.2 eV and 25%, with differences under 50% off and 85% right in sign). RPBE met it. Trends between faces are barely tested. No measured case had a halogen, a precursor or a large ligand, or was on Mo or a silicide.", "Against 9 binding energies of H, O and small molecules on Ru, Rh and Ir, derived from measurements, the mean absolute error was 0.33 eV (29% of the mean size) in rev-vdW-DF2, 0.49 (43%) in r²SCAN+rVV10, 0.33 (29%) in optB88-vdW and 0.29 (25%) in RPBE. In rev-vdW-DF2, all of them were too strong. RPBE's error is mostly that of NH₃ and two alkanes, which it binds too weakly or not at all. In rev-vdW-DF2, 7 differences between them of over 0.2 eV (0.61 on average) were 25% off, and 100% had the right sign. So rev-vdW-DF2 missed our pass mark (0.2 eV and 25%, with differences under 50% off and 85% right in sign). Trends between faces are barely tested. No measured case had a halogen, a precursor or a large ligand, or was on Mo or a compound."], "this_network": {"fragments": 61, "steps": {"with a saddle": 81, "with no saddle on their lowest proposed path": 1, "with an estimated top": 5, "dropped, since a fragment of theirs falls apart by itself": 1}, "layers": 7}, "how_steps_are_given": "Each functional's list is the reaction energy and the barrier (electronic, in eV), and log10 of the rate constant per second at 200, 300 and 400 °C. All are for the bare face, and count from reactants that lie apart, so crowding changes them. A rate is the constant times each reactant's coverage, and a landing's is for one site at its dose's pressure. The bonds and the prefactor are rev-vdW-DF2's, and the prefactor goes with the electronic barrier at 300 °C. The lists of fastest steps rank only scissions, chosen transfers and desorption, and not additions or most other reverse steps, which may be faster.", "cycle": {"simulation": "rev-vdW-DF2's at 400 °C", "outcome": "no growth of Mo, with solid MoC favoured", "route": "A closed route for one unit of film, which doesn't run at any useful rate. It's pieced together from the commonest steps in any of that simulation's cycles, with a preference for taking up a co-reactant and for ordinary by-products.", "net": {"reaction": "MoH2(EtCp)2(g) + 4 H2(g) → Mo(s) + 7 C2H4(g)", "electronic energy, and free energy at 200, 300 and 400 °C with each gas at 1 bar, in eV": {"rev-vdW-DF2": [2.51, 0.55, 0.05, -0.43], "r²SCAN+rVV10": [2.62, 0.65, 0.15, -0.32], "optB88-vdW": [2.27, 0.3, -0.2, -0.67], "RPBE": [0.84, -1.12, -1.62, -2.1]}, "agreement": "The functionals disagree on the sign at 300 °C, where they differ by up to 1.77 eV, or 350% of its mean size.", "by_other_methods": {"about": "Enthalpy at 298 K, partly from measurement. The gases and the solid's free atoms are in each method, in Gaussians, with rev-vdW-DF2's vibrations. The atoms condense by their elements' measured enthalpies of sublimation (CRC Handbook, 2000), and a compound forms from its elements in rev-vdW-DF2. It has no spin–orbit coupling, whose lowering of a heavy atom would put deposition further downhill. No rate or simulation uses it. Against the tabulated enthalpies of 12 reductions of gaseous halides and oxides by H₂, the mean absolute error was 0.46 eV (20% of the mean size) in ωB97M-V, 0.55 (23%) in ωB97M(2) and 0.35 (15%) in CCSD(T). So ωB97M-V missed our pass mark (0.5 eV and 15%). On the 26 reactions by which the slabs' methods were checked, the mean absolute error was 0.72 eV (21% of the mean size) in ωB97M-V, 0.85 (25%) in ωB97M(2) and 0.32 (9.4%) in CCSD(T). On the 3 that burn ligands, the mean absolute error was 1.68 eV (2.7% of the mean size) in ωB97M-V, 1.68 (2.7%) in ωB97M(2) and 0.32 (2.1%) in CCSD(T) (on the 1 that gave a value). No scored case had Rh or Ir.", "enthalpy_at_25_°C_eV": {"CCSD(T)": 2.12, "ωB97M-V": 1.86, "ωB97M(2)": 2.65}}}, "doses": [{"dose": "MoH2(EtCp)2", "sum": "MoH2(EtCp)2(g) → Mo(s) + 2 CCCHCHCCC* + 8 H2(g)", "steps": [{"step": "MoH2(EtCp)2(g) → MoH2(EtCp)2*", "rev-vdW-DF2": [-4.77, 0.0, 3.7, 3.6, 3.6], "r²SCAN+rVV10": [-5.22, 0.0, 3.7, 3.6, 3.6], "optB88-vdW": [-4.59, 0.0, 3.7, 3.6, 3.6], "RPBE": [-2.17, 0.0, 3.7, 3.6, 3.6]}, {"step": "MoH2(EtCp)2* → MoH(EtCp)2* + H*, with no saddle by assumption", "note": "Many starts of MoH2(EtCp)2* fell apart as they relaxed on the learned potential PET-MAD, so the simulation lets it split and rejoin with no saddle, beside any path that has one. DFT didn't test that.", "reaction_energy_eV": {"rev-vdW-DF2": -0.23, "r²SCAN+rVV10": -0.28, "optB88-vdW": -0.23, "RPBE": 0.01}}, {"step": "MoH(EtCp)2* → Mo(EtCp)2* + H*", "rev-vdW-DF2": [-0.23, 0.12, 12.3, 12.5, 12.7], "r²SCAN+rVV10": [-0.26, 0.16, 11.9, 12.2, 12.3], "optB88-vdW": [-0.21, 0.11, 12.5, 12.6, 12.7], "RPBE": [-0.17, 0.04, 13.0, 13.1, 13.1], "bonds_at_the_saddle": "Mo–H 2.50 Å", "log10_prefactor": 13.6}, {"step": "Mo(EtCp)2* → Mo(cyclo[C(CHCH3)CHCHCHCH])(EtCp)* + H*", "rev-vdW-DF2": [-0.56, 0.54, 8.2, 9.1, 9.7], "r²SCAN+rVV10": [-0.62, 0.57, 8.0, 8.8, 9.5], "optB88-vdW": [-0.51, 0.59, 7.7, 8.6, 9.3], "RPBE": [-0.56, 0.56, 8.0, 8.9, 9.5], "bonds_at_the_saddle": "C–H 1.57 Å", "log10_prefactor": 13.8}, {"step": "Mo(cyclo[C(CHCH3)CHCHCHCH])(EtCp)* → Mo(EtCp)* + cyclo[C(CHCH3)CHCHCHCH]*", "rev-vdW-DF2": [-0.08, 0.56, 7.5, 8.5, 9.3], "r²SCAN+rVV10": [-0.16, 0.6, 7.1, 8.2, 9.0], "optB88-vdW": [0.02, 0.51, 8.0, 9.0, 9.6], "RPBE": [0.46, 0.49, 8.3, 9.2, 9.8], "bonds_at_the_saddle": "Mo–C 3.19 Å", "log10_prefactor": 13.5}, {"step": "Mo(EtCp)* → Mo(cyclo[C(CHCH3)CHCHCHCH])* + H*", "rev-vdW-DF2": [-0.63, 0.27, 11.0, 11.3, 11.5], "r²SCAN+rVV10": [-0.76, 0.28, 10.9, 11.2, 11.5], "optB88-vdW": [-0.54, 0.33, 10.3, 10.7, 11.1], "RPBE": [-0.39, 0.36, 10.0, 10.5, 10.8], "bonds_at_the_saddle": "C–H 1.48 Å", "log10_prefactor": 13.7}, {"step": "Mo(cyclo[C(CHCH3)CHCHCHCH])* → Mo* + cyclo[C(CHCH3)CHCHCHCH]*", "rev-vdW-DF2": [-0.04, 0.18, 11.1, 11.5, 11.7], "r²SCAN+rVV10": [-0.01, 0.22, 10.6, 11.0, 11.4], "optB88-vdW": [-0.12, 0.12, 11.7, 12.0, 12.2], "RPBE": [-0.2, 0.11, 11.9, 12.1, 12.2], "bonds_at_the_saddle": "Mo–C 3.06 Å", "log10_prefactor": 13.0}, {"step": "cyclo[C(CHCH3)CHCHCHCH]* → cyclo[C(CHCH2)CHCHCHCH]* + H*", "times": "2", "rev-vdW-DF2": [-0.79, 0.33, 10.6, 11.0, 11.3], "r²SCAN+rVV10": [-0.88, 0.3, 10.9, 11.2, 11.5], "optB88-vdW": [-0.74, 0.41, 9.8, 10.3, 10.7], "RPBE": [-0.67, 0.39, 10.0, 10.5, 10.9], "bonds_at_the_saddle": "C–H 1.51 Å", "log10_prefactor": 13.9}, {"step": "cyclo[C(CHCH2)CHCHCHCH]* → cyclo[C(CHCH)CHCHCHCH]* + H*", "times": "2", "rev-vdW-DF2": [-0.38, 0.72, 6.7, 7.8, 8.6], "r²SCAN+rVV10": [-0.45, 0.72, 6.7, 7.8, 8.6], "optB88-vdW": [-0.33, 0.79, 5.9, 7.1, 8.0], "RPBE": [-0.32, 0.76, 6.2, 7.4, 8.2], "bonds_at_the_saddle": "C–H 1.45 Å", "log10_prefactor": 14.1}, {"step": "cyclo[C(CHCH)CHCHCHCH]* → cyclo[C(CHC)CHCHCHCH]* + H*", "times": "2", "rev-vdW-DF2": [-0.25, 0.64, 7.3, 8.4, 9.1], "r²SCAN+rVV10": [-0.31, 0.71, 6.6, 7.8, 8.6], "optB88-vdW": [-0.25, 0.63, 7.5, 8.5, 9.2], "RPBE": [-0.24, 0.62, 7.5, 8.6, 9.3], "bonds_at_the_saddle": "C–H 1.72 Å", "log10_prefactor": 14.0}, {"step": "cyclo[C(CHC)CHCHCHCH]* → cyclo[C(CC)CHCHCHCH]* + H*", "times": "2", "rev-vdW-DF2": [-0.19, 0.79, 6.1, 7.4, 8.3], "r²SCAN+rVV10": [-0.27, 0.79, 6.1, 7.3, 8.2], "optB88-vdW": [-0.15, 0.85, 5.4, 6.8, 7.8], "RPBE": [-0.15, 0.84, 5.6, 6.9, 7.9], "bonds_at_the_saddle": "C–H 1.52 Å", "log10_prefactor": 14.3}, {"step": "cyclo[C(CC)CHCHCHCH]* → CHCHCHCHCCC*", "times": "2", "rev-vdW-DF2": [-0.13, 0.93, 4.0, 5.6, 6.8], "r²SCAN+rVV10": [-0.21, 0.94, 3.9, 5.6, 6.7], "optB88-vdW": [-0.09, 0.98, 3.5, 5.3, 6.5], "RPBE": [-0.11, 0.97, 3.6, 5.3, 6.5], "bonds_at_the_saddle": "C–C 2.00 Å", "log10_prefactor": 13.8}, {"step": "CHCHCHCHCCC* → CCHCHCHCCC* + H*", "times": "2", "rev-vdW-DF2": [-0.43, 0.42, 9.8, 10.4, 10.9], "r²SCAN+rVV10": [-0.51, 0.44, 9.7, 10.3, 10.8], "optB88-vdW": [-0.43, 0.45, 9.5, 10.2, 10.7], "RPBE": [-0.44, 0.44, 9.6, 10.3, 10.8], "bonds_at_the_saddle": "C–H 1.55 Å", "log10_prefactor": 14.1}, {"step": "CCHCHCHCCC* → CCCHCHCCC* + H*", "times": "2", "rev-vdW-DF2": [-0.52, 0.51, 8.5, 9.3, 9.8], "r²SCAN+rVV10": [-0.63, 0.48, 8.8, 9.5, 10.0], "optB88-vdW": [-0.48, 0.57, 7.9, 8.8, 9.4], "RPBE": [-0.45, 0.61, 7.4, 8.4, 9.1], "bonds_at_the_saddle": "C–H 1.51 Å", "log10_prefactor": 13.8}, {"step": "2 H* → H2*, with no saddle by assumption", "times": "8", "note": "Many starts of H2* fell apart as they relaxed on the learned potential PET-MAD, so the simulation lets it split and rejoin with no saddle, beside any path that has one. DFT didn't test that.", "reaction_energy_eV": {"rev-vdW-DF2": 1.01, "r²SCAN+rVV10": 1.13, "optB88-vdW": 0.99, "RPBE": 0.95}}, {"step": "H2* → H2(g)", "times": "8", "rev-vdW-DF2": [0.4, 0.4, 10.5, 11.1, 11.6], "r²SCAN+rVV10": [0.49, 0.49, 9.5, 10.3, 10.9], "optB88-vdW": [0.35, 0.35, 11.0, 11.6, 11.9], "RPBE": [0.21, 0.21, 12.6, 12.8, 13.0], "log10_prefactor": 14.7}, {"step": "Mo* → Mo(s)", "reaction_energy_eV": {"rev-vdW-DF2": -1.12, "r²SCAN+rVV10": -1.18, "optB88-vdW": -1.03, "RPBE": -0.99}}]}, {"dose": "H2", "sum": "2 CCCHCHCCC* + 12 H2(g) → 7 C2H4(g)", "steps": [{"step": "CCCHCHCCC* → CCHCHCC* + C2*", "times": "2", "rev-vdW-DF2": [-0.55, 1.05, 2.3, 4.2, 5.5], "r²SCAN+rVV10": [-0.58, 1.12, 1.5, 3.5, 5.0], "optB88-vdW": [-0.6, 1.03, 2.5, 4.3, 5.7], "RPBE": [-0.58, 1.09, 1.8, 3.8, 5.2], "bonds_at_the_saddle": "C–C 2.22 Å", "log10_prefactor": 13.4}, {"step": "CCHCHCC* → CHCC* + CHC*", "times": "2", "rev-vdW-DF2": [-0.28, 1.07, 2.7, 4.6, 5.9], "r²SCAN+rVV10": [-0.41, 1.03, 3.1, 4.9, 6.1], "optB88-vdW": [-0.2, 1.16, 1.7, 3.7, 5.1], "RPBE": [-0.21, 1.17, 1.6, 3.6, 5.1], "bonds_at_the_saddle": "C–C 1.90 Å", "log10_prefactor": 13.9}, {"step": "CHCC* → C2* + CH*", "times": "2", "rev-vdW-DF2": [-0.85, 0.48, 8.3, 9.1, 9.8], "r²SCAN+rVV10": [-0.97, 0.49, 8.2, 9.1, 9.7], "optB88-vdW": [-0.89, 0.47, 8.4, 9.2, 9.8], "RPBE": [-0.89, 0.48, 8.3, 9.2, 9.8], "bonds_at_the_saddle": "C–C 1.95 Å", "log10_prefactor": 13.4}, {"step": "H2(g) → H2*", "times": "12", "rev-vdW-DF2": [-0.4, 0.0, 5.8, 5.7, 5.7], "r²SCAN+rVV10": [-0.49, 0.0, 5.8, 5.7, 5.7], "optB88-vdW": [-0.35, 0.0, 5.8, 5.7, 5.7], "RPBE": [-0.21, 0.0, 5.8, 5.7, 5.7]}, {"step": "H2* → 2 H*, with no saddle by assumption", "times": "12", "note": "Many starts of H2* fell apart as they relaxed on the learned potential PET-MAD, so the simulation lets it split and rejoin with no saddle, beside any path that has one. DFT didn't test that.", "reaction_energy_eV": {"rev-vdW-DF2": -1.01, "r²SCAN+rVV10": -1.13, "optB88-vdW": -0.99, "RPBE": -0.95}}, {"step": "C2* + H* → CHC*", "times": "4", "rev-vdW-DF2": [0.15, 1.15, 1.3, 3.4, 4.9], "r²SCAN+rVV10": [0.21, 1.24, 0.4, 2.6, 4.2], "optB88-vdW": [0.14, 1.19, 0.9, 3.0, 4.6], "RPBE": [0.1, 1.15, 1.3, 3.4, 4.9], "bonds_at_the_saddle": "C–H 1.39 Å", "log10_prefactor": 13.5}, {"step": "CHC* + H* → C2H2*", "times": "6", "rev-vdW-DF2": [0.03, 1.1, 2.0, 4.1, 5.5], "r²SCAN+rVV10": [0.08, 1.2, 1.0, 3.2, 4.8], "optB88-vdW": [0.01, 1.11, 1.9, 4.0, 5.4], "RPBE": [-0.01, 1.1, 2.0, 4.1, 5.5], "bonds_at_the_saddle": "C–H 1.69 Å", "log10_prefactor": 13.8}, {"step": "2 CH* → C2H2*", "rev-vdW-DF2": [0.02, 1.09, 0.9, 3.0, 4.4], "r²SCAN+rVV10": [0.13, 1.2, -0.2, 2.1, 3.7], "optB88-vdW": [0.04, 1.1, 0.8, 2.9, 4.4], "RPBE": [0.05, 1.12, 0.7, 2.8, 4.3], "bonds_at_the_saddle": "C–C 2.02 Å", "log10_prefactor": 12.6}, {"step": "C2H2* + H* → CH2CH*", "times": "7", "rev-vdW-DF2": [1.13, 1.17, -0.2, 2.1, 3.7], "r²SCAN+rVV10": [1.24, 1.27, -1.2, 1.3, 3.0], "optB88-vdW": [1.1, 1.16, -0.1, 2.2, 3.8], "RPBE": [1.1, 1.15, 0.1, 2.3, 3.9], "bonds_at_the_saddle": "C–H 1.18 Å", "log10_prefactor": 12.4}, {"step": "CH2CH* + H* → C2H4*", "times": "7", "rev-vdW-DF2": [0.47, 0.91, 3.4, 5.1, 6.3], "r²SCAN+rVV10": [0.52, 0.99, 2.6, 4.4, 5.8], "optB88-vdW": [0.44, 0.92, 3.3, 5.1, 6.3], "RPBE": [0.41, 0.89, 3.6, 5.3, 6.5], "bonds_at_the_saddle": "C–H 1.61 Å", "log10_prefactor": 13.1}, {"step": "C2H4* → C2H4(g)", "times": "7", "rev-vdW-DF2": [1.79, 1.79, -2.3, 1.1, 3.4], "r²SCAN+rVV10": [2.04, 2.04, -4.9, -1.0, 1.6], "optB88-vdW": [1.66, 1.66, -0.9, 2.2, 4.4], "RPBE": [0.95, 0.95, 6.7, 8.5, 9.7], "log10_prefactor": 16.9}]}]}, "competing_reactions": {"fastest_steps_of_each_reactant_and_ligand": {"MoH2(EtCp)2*": [{"step": "MoH2(EtCp)2* → MoH(EtCp)2* + H*, with no saddle by assumption", "values": "as above"}, {"step": "MoH2(EtCp)2* → MoH(EtCp)2* + H*", "rev-vdW-DF2": [-0.23, 0.16, 12.0, 12.3, 12.4], "r²SCAN+rVV10": [-0.28, 0.18, 11.8, 12.1, 12.3], "optB88-vdW": [-0.23, 0.16, 12.0, 12.2, 12.4], "RPBE": [0.01, 0.21, 11.4, 11.8, 12.0], "bonds_at_the_saddle": "Mo–H 2.29 Å", "log10_prefactor": 13.6}, {"step": "MoH2(EtCp)2* → MoH2(cyclo[C(CHCH3)CHCHCHCH])(EtCp)* + H*", "rev-vdW-DF2": [-0.75, 0.3, 10.7, 11.0, 11.3], "r²SCAN+rVV10": [-0.9, 0.3, 10.7, 11.1, 11.3], "optB88-vdW": [-0.67, 0.35, 10.2, 10.6, 11.0], "RPBE": [-0.26, 0.48, 8.8, 9.5, 10.0], "bonds_at_the_saddle": "C–H 1.46 Å", "log10_prefactor": 13.7}, {"step": "MoH2(EtCp)2* → MoH2(EtCp)2(g)", "rev-vdW-DF2": [4.77, 4.77, -33.8, -24.7, -18.4], "r²SCAN+rVV10": [5.22, 5.22, -38.6, -28.7, -21.8], "optB88-vdW": [4.59, 4.59, -31.9, -23.1, -17.0], "RPBE": [2.17, 2.17, -6.1, -1.9, 1.1], "log10_prefactor": 17.2}], "H2*": [{"step": "H2* → 2 H*", "rev-vdW-DF2": [-1.01, 0.07, 12.9, 12.9, 13.0], "r²SCAN+rVV10": [-1.13, 0.05, 13.0, 13.1, 13.1], "optB88-vdW": [-0.99, 0.09, 12.7, 12.8, 12.8], "RPBE": [-0.95, 0.07, 12.9, 12.9, 12.9], "bonds_at_the_saddle": "H–H 1.02 Å", "log10_prefactor": 13.5}, {"step": "H2* → H2(g)", "values": "as above"}], "(EtCp)*": [{"step": "(EtCp)* → cyclo[C(CHCH3)CHCHCHCH]* + H*", "rev-vdW-DF2": [-0.65, 0.12, 12.7, 12.7, 12.7], "r²SCAN+rVV10": [-0.78, 0.1, 12.9, 12.9, 12.9], "optB88-vdW": [-0.57, 0.17, 12.2, 12.3, 12.4], "RPBE": [-0.25, 0.35, 10.3, 10.8, 11.1], "bonds_at_the_saddle": "C–H 1.47 Å", "log10_prefactor": 13.8}, {"step": "(EtCp)* → cyclo[C(CH2CH2)CHCHCHCH]* + H*", "rev-vdW-DF2": [-0.56, 0.66, 6.9, 7.8, 8.5], "r²SCAN+rVV10": [-0.67, 0.68, 6.7, 7.6, 8.3], "optB88-vdW": [-0.47, 0.73, 6.2, 7.2, 8.0], "RPBE": [-0.12, 0.99, 3.4, 4.9, 6.0], "bonds_at_the_saddle": "C–H 1.56 Å", "log10_prefactor": 13.6}]}, "the_precursor_alone": {"about": "One dose and purge of the precursor on the clean face at 400 °C, in rev-vdW-DF2's simulation.", "gases_given_off_less_taken_up_per_nm2": {"H2(g)": 13, "MoH2(EtCp)2(g)": -1.6}, "left_on_each_nm2": {"CCCHCHCCC*": 2.4, "C2*": 1.9, "C*": 0.47, "CCCHCHCC*": 0.097}, "one_of_its_routes": "MoH2(EtCp)2(g) → Mo(s) + 2 CCCHCHCCC* + 8 H2(g)", "steps": [{"step": "MoH2(EtCp)2(g) → MoH2(EtCp)2*", "values": "as above"}, {"step": "MoH2(EtCp)2* → MoH(EtCp)2* + H*, with no saddle by assumption", "values": "as above"}, {"step": "MoH(EtCp)2* → Mo(EtCp)2* + H*", "values": "as above"}, {"step": "Mo(EtCp)2* → Mo(cyclo[C(CHCH3)CHCHCHCH])(EtCp)* + H*", "values": "as above"}, {"step": "Mo(cyclo[C(CHCH3)CHCHCHCH])(EtCp)* → Mo(EtCp)* + cyclo[C(CHCH3)CHCHCHCH]*", "values": "as above"}, {"step": "Mo(EtCp)* → Mo(cyclo[C(CHCH3)CHCHCHCH])* + H*", "values": "as above"}, {"step": "Mo(cyclo[C(CHCH3)CHCHCHCH])* → Mo* + cyclo[C(CHCH3)CHCHCHCH]*", "values": "as above"}, {"step": "cyclo[C(CHCH3)CHCHCHCH]* → cyclo[C(CHCH2)CHCHCHCH]* + H*", "times": "2", "values": "as above"}, {"step": "cyclo[C(CHCH2)CHCHCHCH]* → cyclo[C(CHCH)CHCHCHCH]* + H*", "times": "2", "values": "as above"}, {"step": "cyclo[C(CHCH)CHCHCHCH]* → cyclo[C(CHC)CHCHCHCH]* + H*", "times": "2", "values": "as above"}, {"step": "cyclo[C(CHC)CHCHCHCH]* → cyclo[C(CC)CHCHCHCH]* + H*", "times": "2", "values": "as above"}, {"step": "cyclo[C(CC)CHCHCHCH]* → CHCHCHCHCCC*", "times": "2", "values": "as above"}, {"step": "CHCHCHCHCCC* → CCHCHCHCCC* + H*", "times": "2", "values": "as above"}, {"step": "CCHCHCHCCC* → CCCHCHCCC* + H*", "times": "2", "values": "as above"}, {"step": "2 H* → H2*, with no saddle by assumption", "times": "8", "values": "as above"}, {"step": "H2* → H2(g)", "times": "8", "values": "as above"}, {"step": "Mo* → Mo(s)", "values": "as above"}]}, "by_thermodynamics": {"about": "Each reactant's most favourable overall reaction by itself or with the film, whatever its rate, among the calculated solids and this network's gases, by rev-vdW-DF2's free energy at 300 °C.", "MoH2(EtCp)2": {"reaction": "27 Mo(s) + MoH2(EtCp)2(g) → 14 Mo2C(s) + 10 H2(g)", "electronic energy, and free energy at 200, 300 and 400 °C with each gas at 1 bar, in eV": {"rev-vdW-DF2": [-7.38, -14.75, -15.79, -16.87], "r²SCAN+rVV10": [-5.66, -13.03, -14.07, -15.15], "optB88-vdW": [-6.74, -14.11, -15.15, -16.23], "RPBE": [-3.72, -11.09, -12.13, -13.21]}, "agreement": "The functionals agree on the sign at 300 °C, where they differ by up to 3.66 eV, or 26% of its mean size."}, "H2": "none"}, "decomposition_in_the_gas": {"method": "Single points in Gaussian bases in our DFT code, on PBE0-D3(BJ) structures, for the single steps that a search with the learned potential OrbMol-v2 found likeliest. Saddles have transition-state theory's rates, and bonds that break without one a ceiling, from rejoining at every collision. The rates are for 10 Pa of the vapour in 100 Pa of N2, and are forward ones alone, so less is lost where the products rejoin. Surfaces, chains and routes of several steps aren't counted, and can be far faster. Against 5 measured rates of silanes' and aluminium alkyls' eliminations at high pressure, the rates were off by a mean factor of 18.1 in ωB97M-V, 19.8 in PBE0-D3(BJ) and 86.0 in r²SCAN-D4. As free-energy barriers, in ωB97M-V, 8 differences between them of over 0.2 eV (0.68 on average) were 29% off, and 100% had the right sign. So ωB97M-V missed our pass mark (tenfold, with differences under 50% off and 85% right in sign). No transition metal's rate was checked, nor the slowing at low pressure. These rates aren't in the simulation.", "MoH2(EtCp)2": {"fastest_at_400_°C": "MoH2(EtCp)2 → Mo(EtCp)2 + H2", "doubts": ["Some of these results are doubtful; see the notes after them."], "log10 of a ceiling on the calculated channels' forward rate per second at 200, 300 and 400 °C": {"ωB97M-V": [5.8, 6.7, 6.8], "PBE0-D3(BJ)": [5.5, 6.7, 6.8], "r²SCAN-D4": [5.2, 6.6, 6.8], "ωB97M(2)": [2.7, 5.3, 6.6]}, "notes_on_the_results": {"doubts": ["The fastest channel, MoH2(EtCp)2 → Mo(EtCp)2 + H2, needs a change of spin, so its real rate may be lower by many powers of ten."]}}, "H2": {"fastest_at_400_°C": "H2 → 2 H", "log10 of a ceiling on the calculated channels' forward rate per second at 200, 300 and 400 °C": {"ωB97M-V": [-39.8, -31.6, -25.8], "PBE0-D3(BJ)": [-38.0, -30.1, -24.5], "r²SCAN-D4": [-39.4, -31.3, -25.6], "ωB97M(2)": [-39.8, -31.6, -25.8], "CCSD(T)": [-40.2, -31.9, -26.1]}}}}, "simulated_growth": {"about": "Simulated every 25 °C. Growth is the metal's atoms a nm² in the last cycle, and counts from 0.15. It's unlimited, as in chemical vapour deposition, if it's over 30 or if a dose of the precursor by itself still deposits over a quarter as much after 200 to 1,900 s of it, on the shared steps, which lack any traps or routes that this cycle's add. That deposit may then still be changing, by tenfold or more. What one reactant deposits otherwise is named at about that share, and etching is a net loss of the metal. Such rates assume an endless supply of gas. Self-limited growth needn't be saturated, since the cycle may clear the residues that stop a reactant by itself. A window is where growth is self-limited, the metal's share of the deposit is within 9 at.% of the film's, the precursor doesn't go on depositing with its residues, and no foreign solid is named. One is named only if it's favoured at the end of every dose (in unlimited growth, of the precursor's), among the elements and the incomplete set of compounds, nearly all binary, that were calculated. The face also has to hold over one atom a nm² of each of its foreign elements, even if only in whole ligands, so a solid may be favoured within a window too. Of several, the one that gains most for each of its atoms is named, though another may be more stable. Wherever growth passed those tests as self-limited, up to five cycles were also run with the precursor's dose 100 times as long, and likewise with that of any co-reactant with Al or Zn. The precursor's part of a deposit is its metal, and that co-reactant's is all the rest. Unless that part was then under 4.5 atoms a nm², or under 7.5 times the usual growth, whole runs followed with the dose 10 and 100 times as long, and one that swings gives its mean. A rise from one length to the next is steep if each usual dose's length adds over 0.15 atoms a nm², and over a quarter of the usual growth. Growth doesn't count as self-limited where that part passes 45 atoms a nm² (80 for the precursor on a metal, with a co-reactant of Si or B, or with one of Al or Zn where the precursor alone deposits under 0.15) with or after a steep rise, even if it then levels off. Where the hundredfold dose gave under 45, but over 13.5 and over 22.5 times the usual growth, a dose 1,000 times as long was run too, which counts only if its own rise is steep. All those runs start from the clean face, which a longer dose can poison sooner, so a rise can be missed. The amounts are given up to 400 °C, and not for the further runs. All four functionals put every checked deposition from a halide, a carbonyl or RuO4 too far uphill, by about half of its enthalpy's mean size, so a lack of growth, or etching, may be false even where they agree.", "doubt": "As the precursor lands, a ligand already lets go of much of its hold on the metal, so its binding includes that, and its first barriers aren't those of the whole molecule. Whether a search finds such a form is partly chance, and can make similar precursors' binding differ by over 2 eV. The precursor's carbon has no sink in the model's main runs, so any that stays shuts the face, and limits the growth by assumption. A lack of deposition by the precursor alone, or a window's upper end, is therefore no sign that it's stable. In the other limit, if its carbon can also become graphite with no barrier, which may be too easy, the precursor alone first goes on depositing at 200 °C in rev-vdW-DF2. Only bare C atoms and chains become graphite, so any other fragments can jam the face, and delay that by over 100 K. Growth counts as self-limited at 150 to 250 and 450 to 650 °C in RPBE, though it's unlimited at a lower temperature. Only thresholds tell the two apart, so it may still rise in step with the dose. At 100 °C in RPBE, where no growth is given, Mo starts to deposit within 200 more cycles, though perhaps not as the pure film. A functional was run so long at one temperature at most, so growth may start late at others too.", "rev-vdW-DF2": {"outcomes": {"50 to 175 °C": "no growth of Mo, with solid MoC favoured", "200 to 225 °C": "no growth of Mo, with solid C favoured", "250 °C": "no growth of Mo, with solid MoC favoured", "275 to 375 °C": "no growth of Mo, with solid C favoured", "400 to 650 °C": "no growth of Mo, with solid MoC favoured"}, "°C": [100, 150, 200, 250, 300, 350, 400], "Mo in a cycle": [0, 0, 0, 0, 0, 0, 0], "Mo from the precursor alone, with no sink for its carbon": [0, 0, 0, 0, 0, 0, 0], "Mo from the precursor alone, if its residues can form solids, and its carbon graphite, with no barrier": [0, 0, 0.97, 1.9, 5.7, 57, 470], "C left in broken ligands by its first dose": [24, 24, 25, 25, 25, 24, 22], "at_400_°C_where_the_cycles_give_no_growth": {"left_on_each_nm2": {"C2*": 2.5, "CCCHCHCCC*": 2.0, "C*": 0.53, "CCCHCHCC*": 0.16}}}, "r²SCAN+rVV10": {"outcomes": {"50 to 250 °C": "no growth of Mo, with solid MoC favoured", "275 to 350 °C": "no growth of Mo, with solid C favoured", "375 to 650 °C": "no growth of Mo, with solid MoC favoured"}, "°C": [100, 150, 200, 250, 300, 350, 400], "Mo in a cycle": [0, 0, 0, 0, 0, 0, 0], "Mo from the precursor alone, with no sink for its carbon": [0, 0, 0, 0, 0, 0, 0], "Mo from the precursor alone, if its residues can form solids, and its carbon graphite, with no barrier": [0, 0, 0, 1.8, 2.0, 6.0, 48], "C left in broken ligands by its first dose": [23, 24, 24, 25, 25, 24, 22], "at_400_°C_where_the_cycles_give_no_growth": {"left_on_each_nm2": {"C2*": 3.7, "CCCHCHCCC*": 1.6, "C*": 0.3}}}, "optB88-vdW": {"outcomes": {"50 to 175 °C": "no growth of Mo, with solid MoC favoured", "200 to 625 °C": "no growth of Mo, with solid C favoured", "650 °C": "no growth of Mo, with solid MoC favoured"}, "°C": [100, 150, 200, 250, 300, 350, 400], "Mo in a cycle": [0, 0, 0, 0, 0, 0, 0], "Mo from the precursor alone, with no sink for its carbon": [0, 0, 0, 0, 0, 0, 0], "Mo from the precursor alone, if its residues can form solids, and its carbon graphite, with no barrier": [0, 0, 0.41, 1.8, 3.1, 25, 210], "C left in broken ligands by its first dose": [24, 24, 25, 25, 25, 24, 22], "at_400_°C_where_the_cycles_give_no_growth": {"left_on_each_nm2": {"C2*": 1.7, "CCCHCHCCC*": 1.6, "CCCHCHCC*": 0.9, "C*": 0.54}}}, "RPBE": {"°C": [100, 150, 200, 250, 300, 350, 400], "Mo in a cycle": [0.08, 2.2, 1.4, 0.26, 0, 0, 0], "Mo from the precursor alone, with no sink for its carbon": [0.14, 0.048, 0.032, 0, 0, 0, 0], "the same if its residues can form solids": [0.14, 0.021, 0, 7.5, 8.7, 92, 820], "Mo from the precursor alone, if its residues can form solids, and its carbon graphite, with no barrier": [0.024, 46, 110, 440, 5300, 45000, 87000], "atoms a nm² in a cycle with longer doses of MoH2(EtCp)2": {"150 °C, where a longer dose's amounts are still changing": {"times as long": [1, 10, 100], "Mo": [2.2, 8.6, 8.7]}, "175 °C, where a longer dose's amounts are still changing": {"times as long": [1, 10, 100], "Mo": [1.8, 5.6, 6.2]}, "200 °C, where a longer dose's amounts are still changing": {"times as long": [1, 10, 100], "Mo": [1.4, 5.5, 6.6]}}, "still_changing_in_the_last_cycle": "75 to 100, 150 to 175 and 425 to 475 °C", "C left in broken ligands by its first dose": [15, 13, 13, 13, 14, 14, 12], "at_100_°C_where_the_cycles_give_no_growth": {"left_on_each_nm2": {"H*": 2.7, "C2*": 1.9, "CCHCHCC*": 1.7, "CHCCHCHCC*": 0.21}, "Mo in a cycle, as the mean of the last 20 of 200 more": 0.17}}, "rev-vdW-DF2, if every adsorbate crowds every other": {"50 to 200 °C": "no growth of Mo, with solid MoC favoured", "225 to 425 °C": "no growth of Mo, with solid C favoured", "450 to 650 °C": "no growth of Mo, with solid MoC favoured"}}, "one_simulated_cycle": {"about": "Cycle 100 of rev-vdW-DF2's simulation at 400 °C, on each nm². Only the largest amounts are given.", "doses": [{"dose": "MoH2(EtCp)2", "gases_given_off_less_taken_up": {"H2(g)": 0.041}, "left_after_its_purge": {"C2*": 2.5, "CCCHCHCCC*": 2.1, "C*": 0.53, "CCCHCHCC*": 0.058}}, {"dose": "H2", "gases_given_off_less_taken_up": {"H2(g)": -0.048}, "left_after_its_purge": {"C2*": 2.5, "CCCHCHCCC*": 2.0, "C*": 0.53, "CCCHCHCC*": 0.16}}]}, "simulated_window_up_to_400_°C": {"rev-vdW-DF2": "none", "r²SCAN+rVV10": "none", "optB88-vdW": "none", "RPBE": "none", "agreement": "No functional has one.", "rev-vdW-DF2, if every adsorbate crowds every other": "none", "self-limited growth, without the window's other conditions": {"rev-vdW-DF2": "none", "r²SCAN+rVV10": "none", "optB88-vdW": "none", "RPBE": "150 to 250 °C"}}}